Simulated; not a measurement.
{"formula": "Co4NiGa5", "space_group": "P4/mmm", "property": "Bader charges", "method": {"name": "r²SCAN, with Bader's analysis of the density", "program": "our DFT code", "known_error": "In our tests on over 100 crystals, our DFT code's and VASP's mean charges of an element differed by 0.01 e in the median, and by about 0.3 e at most, in perchlorates, where our DFT code's match a calculation with all the electrons."}, "notes": ["A Bader charge is not an oxidation state: in a salt it's usually smaller, and in an alloy it also counts how the atoms share the space.", "Our own script averages the atoms' charges, and gives any maximum of the density on a bond between two like atoms of a non-metal or metalloid to those atoms.", "Electrons between the atoms, as in an electride, count as an atom's unless the density has a maximum there.", "The remaining notes are on the crystal's structure and ground state.", "r²SCAN puts the magnetic metals Cr, Fe and Co too low in energy beside many of their compounds, so one that has been made can seem unstable, most of all where that element is among its competing phases.", "r²SCAN can give a metal moments that are too large, or that the real one lacks, and can choose the wrong order."], "caution": "The crystal's structure or ground state is in some doubt; see the notes after the results.", "values": {"mean_charges_e": {"Co": -0.32, "Ni": -0.35, "Ga": 0.33}, "mean_basin_volumes_Å3": {"Co": 11.9, "Ni": 12.0, "Ga": 11.5}}, "structure": {"cell": {"a": 2.862, "c": 14.33}, "sites": [["Co", "2g", 0, 0, 0.1991], ["Co", "2g", 0, 0, 0.3999], ["Ni", "1a", 0, 0, 0], ["Ga", "1d", 0.5, 0.5, 0.5], ["Ga", "2h", 0.5, 0.5, 0.1013], ["Ga", "2h", 0.5, 0.5, 0.3007]], "relaxed_in": "r²SCAN", "starting_structure": "a calculated one from the Alexandria database"}, "ground_state": {"method": "r²SCAN", "program": "our DFT code", "energy_above_hull_meV_per_atom": 16, "magnetic_order": "antiferromagnetic"}, "notes_on_the_results": {"notes": ["The remaining notes are on the crystal's structure and ground state.", "In its magnetic order, a distortion strains the crystal by up to 1.7%, which is averaged out in the structure that is given."]}, "run_times": {"this_property": ["Our DFT code, r²SCAN single point with Bader charges (20 atoms, 432 k-points, spin-polarised): 1.8 min on 16 vCPUs (AMD EPYC)."]}}